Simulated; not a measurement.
{"title": "an adsorbed ReCl taking Cl from the terrace, and leaving as ReCl₂, on Re(0001) with 4 Cl on the cell's terrace", "sort": "a metal adatom's uptake of a ligand, and its desorption", "process": "chemical etching, by neutral molecules or atoms in a vacuum, with no ions, light or solvent", "equation": "*ReCl + *Cl → ReCl₂(g)", "notation": "A star marks an atom or group that is bound to the metal, and (g) one molecule in the gas. The adatom is written with every ligand that touches it, whether or not that also touches the terrace.", "surface": "Re(0001), with one Re adatom as *ReCl, and 4 further Cl on the terrace in each cell (3.8 per nm²). A learned potential relaxed 240 arrangements, and DFT 3 of the lowest that have just those ligands on the adatom, a further Cl near it and a whole terrace. The lowest that kept those ligands and the terrace in DFT is used, and another form may be lower.", "series": [{"series": "A metal's adatom takes a ligand from the terrace and desorbs (the element that it takes: Cl; the atoms of that element that it already has: 1; its other ligands, which are O atoms: 0; the atoms of that element on the cell's terrace: 4)", "what_changes": "the metal and its face", "here": "Re on Re(0001)"}, {"series": "A metal's adatom takes a ligand from the terrace and desorbs (the metal and its face: Re on Re(0001); the atoms of that element that it already has: 1; its other ligands, which are O atoms: 0; the atoms of that element on the cell's terrace: 4)", "what_changes": "the element that it takes", "here": "Cl"}, {"series": "A metal's adatom takes a ligand from the terrace and desorbs (the metal and its face: Re on Re(0001); the element that it takes: Cl; its other ligands, which are O atoms: 0; the atoms of that element on the cell's terrace: 4)", "what_changes": "the atoms of that element that it already has", "here": 1}, {"series": "A metal's adatom takes a ligand from the terrace and desorbs (the metal and its face: Re on Re(0001); the element that it takes: Cl; the atoms of that element that it already has: 1; its other ligands, which are O atoms: 0)", "what_changes": "the atoms of that element on the cell's terrace", "here": 4}], "method": {"slab": "The slab was cut from the bulk crystal, with 4 atomic layers. The lowest 2 are held at the bulk's places. For this record DFT relaxed all but the 32 held atoms of the slab's 70 (Re₆₅Cl₅), in a periodic cell of 11.01 by 11.01 Å at 120° (1.05 nm²) that is 22.5 Å high.", "dft": "Plane-wave PAW DFT, with a cutoff of 510 eV (around which the plane waves fade out), a 3×3 mesh of k-points centred on Γ, Gaussian smearing of 0.2 eV and a dipole correction. Each gas is one molecule in a box, at the same cutoff. Structures were converged on r²SCAN+rVV10's own forces, to 0.03 eV/Å unless a doubt says otherwise, by our optimiser, in which a learned potential only chooses the next point. Each energy is then a single point with a search for lower electronic states, magnetic ones included. The values in rev-vdW-DF2 and RPBE are such single points on r²SCAN+rVV10's structures, and not those methods' own minima or saddles. RPBE has no dispersion term, so can put a state that dispersion binds, as it does a large adsorbed molecule, far too high.", "search": "Paths were searched with the potential PET-MAD (PET-MAD-S 1.6, learned from r²SCAN without spin), with D3(BJ) added. From 2 choices of reacting atoms it relaxed 378 poses with the bonds half made, tried to climb from 11 of them to saddles, and drove the bonds from 40 other starts, and found 33 paths, repeats included. The choices were of these sorts: with Cl pulled along the terrace; with Cl pulled off the terrace. 5 of the lowest paths were then tried in DFT. The record gives the lowest, preferring those without side reactions. Each saddle has a negative curvature in DFT, and was followed down on both sides. A lower path, or another reaction altogether, may exist. Beside those counts, a second search from 46 new starts, with another learned potential, offered DFT two further paths. The path that is given came from it. A further search with the first potential set a terrace's Cl down all around the group, and pulled it in from 6 places where it came to rest. That gave no path, or none that looked clearly better, for DFT to follow. The path leaves out a move of over 1 Å on the terrace. So a learned potential tried 266 hops, turns and uptakes, in search of a whole route, with any minima that the terrace's symmetry or an exchange of like atoms relates taken as one. DFT sized 1 route, by a few steps of relaxation at new minima, and across the proposed modes of new saddles.", "zero_point_terms": "They are harmonic, from the vibrations of 9 atoms at and around the reacting bonds, with all the others held.", "warnings": "The optimiser's points go through the program's interface for dynamics, which can warn of a trajectory's energy whenever the search jumps to an unrelated structure. A real change of electronic state at a given structure shows against its single point, and is then listed as a doubt."}, "known_errors": ["This sort of step hasn't been checked against measurements. In a related check of 14 measured bonds of H, O, Cl and I atoms to metals, r²SCAN+rVV10 overbound by a mean 12% (28% in the four with a halogen), where RPBE erred by 5%.", "In 25 such steps whose site and path were searched again, from other seeds and harder, the barrier moved by a mean 0.09 eV (16%). It fell by 0.1 to 0.2 eV in four, and rose by 0.1 to 0.5 eV in six. ", "Energies are electronic ones, extrapolated to no smearing, with no zero-point, thermal or entropy terms and no spin–orbit coupling. They hold for this slab and coverage, and the slab's size wasn't varied for this case.", "The adatom stands for one that a step edge, an ion or earlier etching has supplied, and the cost of making it isn't included. Real metals often etch through a thicker reacted layer, or as dimers and trimers, which weren't calculated."], "doubts": ["The leaving molecule has an open shell, for which semilocal DFT without spin–orbit coupling is less sure. That bears only on the energies to the gas."], "reacting_bonds": {"mechanism_searched": "The adatom binds one more Cl, which may also stay bound to the terrace. The path ends at the adsorbed ReCl₂, if that has a minimum, and the desorption is then given only as an energy.", "bonds_to_form": ["Re65–Cl67"], "bonds_free_to_break_or_stay": ["Re54–Cl67", "Re53–Cl67", "Re49–Cl67"]}, "outcome": "One saddle was found on the path. The step's largest rise is from the surface before the step to the products apart. The barrier counts from before a move of 2.4 Å to the path's start, whose own saddle wasn't located. At the path's end the new ligand is on 1 terrace atom.", "values": [{"quantity": "barrier", "definition": "The energy of the saddle less that of the surface before the step. The path itself starts 0.54 eV above the latter, and no saddle between those two was converged.", "eV": {"r²SCAN+rVV10": 0.66, "rev-vdW-DF2": 0.59, "RPBE": 0.57}, "agreement": "The slab's 2 methods with dispersion span 0.07 eV, or 11% of r²SCAN+rVV10's value.", "zero_point_term_to_add_eV": {"r²SCAN+rVV10": -0.02}}, {"quantity": "reverse barrier", "definition": "The energy of the saddle less that of the path's end.", "eV": {"r²SCAN+rVV10": 0.6, "rev-vdW-DF2": 0.6, "RPBE": 0.45}, "agreement": "The slab's 2 methods with dispersion span 0.00 eV, or 0% of r²SCAN+rVV10's value.", "zero_point_term_to_add_eV": {"r²SCAN+rVV10": -0.02}}, {"quantity": "largest rise", "definition": "Each method's own largest rise from one state to a later one, between the reactants and the products, among the states that it calculated. In r²SCAN+rVV10 it's from the surface before the step to the products apart.", "eV": {"r²SCAN+rVV10": 5.89, "rev-vdW-DF2": 6.18, "RPBE": 4.53}, "agreement": "The slab's 2 methods with dispersion span 0.29 eV, or 5% of r²SCAN+rVV10's value.", "zero_point_term_to_add_eV": {"r²SCAN+rVV10": -0.03}}, {"quantity": "reaction energy", "definition": "The energy of the products apart less that of the surface before the step. It's negative where the step releases energy. The surface after is the lowest of 3 relaxed forms.", "eV": {"r²SCAN+rVV10": 5.89, "rev-vdW-DF2": 6.17, "RPBE": 4.53}, "agreement": "The slab's 2 methods with dispersion agree on the sign, and span 0.28 eV, or 5% of r²SCAN+rVV10's value. RPBE, without dispersion, has the same sign as r²SCAN+rVV10.", "zero_point_term_to_add_eV": {"r²SCAN+rVV10": -0.03}}, {"quantity": "reaction energy before anything leaves", "definition": "The energy of the path's end less that of the surface before the step. The path's end may not be the adsorbed product's lowest form.", "eV": {"r²SCAN+rVV10": 0.06, "rev-vdW-DF2": -0.01, "RPBE": 0.12}, "agreement": "The slab's 2 methods with dispersion lie on both sides of zero, and span 0.07 eV. RPBE, without dispersion, has the same sign as r²SCAN+rVV10.", "zero_point_term_to_add_eV": {"r²SCAN+rVV10": 0.0}}, {"quantity": "desorption energy of what leaves", "definition": "The energy of the products apart less that of the path's end. It includes the surface's relaxation afterwards, and no barrier to it was searched for. The path's end may not be the adsorbed product's lowest form.", "eV": {"r²SCAN+rVV10": 5.83, "rev-vdW-DF2": 6.18, "RPBE": 4.41}, "agreement": "The slab's 2 methods with dispersion agree on the sign, and span 0.35 eV, or 6% of r²SCAN+rVV10's value. RPBE, without dispersion, has the same sign as r²SCAN+rVV10.", "zero_point_term_to_add_eV": {"r²SCAN+rVV10": -0.04}}, {"quantity": "reaction energy to the lowest adsorbed product found", "definition": "The energy of the lowest adsorbed product of a separate search, to which no path was calculated, less that of the surface before the step. In it the adatom is on 4 terrace atoms, and has Cl at 2.30 Å (on 1 terrace atom) and Cl at 2.31 Å (on 1 terrace atom).", "eV": {"r²SCAN+rVV10": -0.02, "rev-vdW-DF2": -0.08, "RPBE": 0.03}, "agreement": "The slab's 2 methods with dispersion agree on the sign, and span 0.06 eV."}, {"quantity": "desorption energy from the lowest adsorbed product found", "definition": "The energy of the products apart less that of this adsorbed product. No barrier to it was searched for.", "eV": {"r²SCAN+rVV10": 5.91, "rev-vdW-DF2": 6.25, "RPBE": 4.49}, "agreement": "The slab's 2 methods with dispersion agree on the sign, and span 0.34 eV, or 6% of r²SCAN+rVV10's value. RPBE, without dispersion, has the same sign as r²SCAN+rVV10."}], "rate_constants": {"about": "log₁₀ of rates in s⁻¹ over one saddle at one site, by harmonic transition-state theory. Each takes its method's energies, and r²SCAN+rVV10's quantum vibrations of the atoms that the zero-point terms cover, with those under 50 cm⁻¹ raised to that. The spread is that of the methods with dispersion. It isn't the whole error, since tunnelling, other paths, anharmonic motion and the other atoms' entropy are left out. None is given where a barrier is too low for the theory, or from a molecule that the method binds by under 3kT. They haven't been checked against measurements, and aren't rates of growth or etching.", "tables": [{"of": "From the surface before the step over the saddle. The products lie above this saddle, so the whole step can be far slower.", "rates": [{"celsius": 25, "log10_per_second": {"r²SCAN+rVV10": 1.8, "rev-vdW-DF2": 2.9, "RPBE": 3.3}, "spread_in_decades": 1.1}, {"celsius": 250, "log10_per_second": {"r²SCAN+rVV10": 6.6, "rev-vdW-DF2": 7.2, "RPBE": 7.4}, "spread_in_decades": 0.6}, {"celsius": 600, "log10_per_second": {"r²SCAN+rVV10": 9.1, "rev-vdW-DF2": 9.5, "RPBE": 9.6}, "spread_in_decades": 0.4}]}, {"of": "Backwards from the path's end over the saddle.", "rates": [{"celsius": 25, "log10_per_second": {"r²SCAN+rVV10": 3.2, "rev-vdW-DF2": 3.2, "RPBE": 5.6}, "spread_in_decades": 0.0}, {"celsius": 250, "log10_per_second": {"r²SCAN+rVV10": 7.5, "rev-vdW-DF2": 7.5, "RPBE": 8.9}, "spread_in_decades": 0.0}, {"celsius": 600, "log10_per_second": {"r²SCAN+rVV10": 9.8, "rev-vdW-DF2": 9.8, "RPBE": 10.7}, "spread_in_decades": 0.0}]}]}, "notes": ["In the surface after the step the other adsorbed Cl atoms are in the lowest arrangement that was relaxed for this record, so the energies to the gas include their rearranging."], "states": {"about": "All of these are r²SCAN+rVV10's, unless a key names another method. An atom's number is its place in the cell, and a bonded neighbour is any atom within about 1.3 times the sum of the covalent radii, which at a saddle can be a mere contact. Energies count from the surface before the step, with any arriving gas far away. An imaginary wavenumber is from DFT's curvature along a direction that the optimiser's model gave, so its size is a lower limit. Atoms' moments are Hirshfeld's. Where a molecule has no bound empty level, its LUMO is a state of its box. A d band's centre is taken from 10 eV below the Fermi level to 5 eV above. The dipole is the whole cell's, and is positive where its positive end is on top.", "in_order": [{"state": "the surface before the step", "is": "a minimum", "energy_eV": 0.0, "lengths_Å": {"Re65–Cl67": 4.78, "Re54–Cl67": 2.53, "Re53–Cl67": 2.53, "Re49–Cl67": 2.45}, "bonded_neighbours_Å": {"Re49": "Cl67 2.45, 9 Re at 2.59 to 2.84", "Re53": "Cl67 2.53, Cl68 2.53, 9 Re at 2.69 to 2.89", "Re54": "Cl67 2.53, 9 Re at 2.62 to 2.89", "Re65": "Cl66 2.27, Re60 2.43, Re55 2.43, Re59 2.43", "Cl67": "Re49 2.45, Re53 2.53, Re54 2.53"}, "bader_charges_e": {"Re49": 0.14, "Re53": 0.18, "Re54": 0.14, "Re65": 0.27, "Cl67": -0.53}, "work_function_eV": 5.25, "d_band_centres_from_the_fermi_level_eV": {"Re49": -0.93, "Re53": -0.97, "Re54": -0.93, "Re65": -0.71}, "dipole_e_Å": 0.02}, {"state": "the path's start", "is": "a minimum", "energy_eV": 0.54, "lengths_Å": {"Re65–Cl67": 3.13, "Re54–Cl67": 2.51, "Re53–Cl67": 4.46, "Re49–Cl67": 3.66}, "other_bonds_since_the_reactants": "Re50–Cl67 and Re55–Cl67 formed"}, {"state": "the saddle", "is": "a saddle", "energy_eV": 0.66, "lengths_Å": {"Re65–Cl67": 2.65, "Re54–Cl67": 2.64, "Re53–Cl67": 4.68, "Re49–Cl67": 4.07}, "angles_deg": {"Re54–Cl67–Re65": 91, "Re53–Cl67–Re65": 109, "Re49–Cl67–Re65": 134}, "imaginary_wavenumber_per_cm": 86, "bonded_neighbours_Å": {"Re49": "9 Re at 2.58 to 2.78", "Re53": "Cl68 2.50, 9 Re at 2.63 to 2.84", "Re54": "9 Re at 2.58 to 2.79, Cl67 2.64", "Re65": "Cl66 2.28, Cl67 2.65, Re59 2.39, Re60 2.39, Re55 2.55", "Cl67": "Re55 2.56, Re54 2.64, Re65 2.65"}, "bader_charges_e": {"Re49": -0.01, "Re53": 0.1, "Re54": 0.1, "Re65": 0.43, "Cl67": -0.54}, "work_function_eV": 5.26, "dipole_e_Å": 0.01, "other_bonds_since_the_reactants": "Re55–Cl67 formed"}, {"state": "the path's end", "is": "a minimum", "energy_eV": 0.06, "lengths_Å": {"Re65–Cl67": 2.3, "Re54–Cl67": 3.89, "Re53–Cl67": 6.09, "Re49–Cl67": 5.6}, "bonded_neighbours_Å": {"Re49": "9 Re at 2.58 to 2.76", "Re53": "Cl68 2.50, 9 Re at 2.64 to 2.84", "Re54": "9 Re at 2.59 to 2.80", "Re65": "Cl67 2.30, Cl66 2.31, Re60 2.36, Re59 2.38, Re55 3.02, Re64 3.05", "Cl67": "Re65 2.30, Re55 2.64"}, "bader_charges_e": {"Re49": 0.0, "Re53": 0.08, "Re54": -0.01, "Re65": 0.47, "Cl67": -0.54}, "work_function_eV": 4.69, "dipole_e_Å": 0.34, "other_bonds_since_the_reactants": "Re55–Cl67, Re64–Re65 and Re64–Cl66 formed, and Re55–Re65 parted"}, {"state": "the surface after the step", "is": "a minimum", "bonded_neighbours_Å": {"Re49": "Cl69 2.50, 9 Re at 2.63 to 2.88", "Re53": "Cl68 2.50, 9 Re at 2.62 to 2.86", "Re54": "9 Re at 2.60 to 2.78"}, "bader_charges_e": {"Re49": 0.07, "Re53": 0.09, "Re54": -0.01}, "work_function_eV": 4.76, "dipole_e_Å": 0.32}, {"state": "the leaving gas", "is": "a molecule of ReCl₂", "lengths_Å": {"Re65–Cl67": 2.28}, "bonded_neighbours_Å": {"Re65": "Cl67 2.28, Cl66 2.28", "Cl67": "Re65 2.28"}, "bader_charges_e": {"Re65": 1.14, "Cl67": -0.57}, "moments_muB": {"molecule": 5.0, "Re65": 4.51, "Cl66": 0.25, "Cl67": 0.25}, "homo_lumo_gap_eV": {"r²SCAN+rVV10": 2.21}}]}, "structures": {"about": "Positions in Å of the reacting groups and the atoms that hold them, with the vacuum along +z. The minima and saddles are r²SCAN+rVV10's. The slab is periodic in its plane, so two bonded atoms may be printed a cell apart.", "the path's start": "Re49 1.39 0.75 12.56; Re50 -0.05 3.12 12.73; Re53 4.08 0.76 12.63; Re54 2.76 3.18 12.57; Re55 1.32 5.59 12.76; Re59 4.19 5.54 12.69; Re60 2.74 8.06 12.68; Re64 5.45 7.96 12.60; Re65 2.88 6.54 14.47; Cl66 3.23 6.77 16.71; Cl67 1.46 3.76 14.63", "the saddle": "Re49 1.39 0.76 12.57; Re50 -0.03 3.15 12.63; Re53 4.08 0.77 12.64; Re54 2.74 3.20 12.59; Re55 1.31 5.60 12.72; Re59 4.21 5.54 12.67; Re60 2.73 8.03 12.70; Re64 5.45 7.96 12.60; Re65 2.95 6.46 14.49; Cl66 3.64 6.85 16.62; Cl67 1.67 4.15 14.80", "the path's end": "Re49 1.40 0.78 12.57; Re50 0.00 3.15 12.62; Re53 4.07 0.77 12.65; Re54 2.74 3.19 12.57; Re55 1.35 5.55 12.67; Re59 4.19 5.47 12.70; Re60 2.70 8.06 12.69; Re64 5.48 7.97 12.68; Re65 3.39 6.75 14.54; Cl66 5.25 7.87 15.34; Cl67 1.51 5.67 15.30"}, "run_times": ["search for an adatom's site with the learned potential PET-MAD and D3(BJ), 2 runs (70 atoms): 312 to 616 s each on 16 vCPUs (AMD EPYC, Intel Xeon).", "r²SCAN+rVV10 relaxation, with the learned potential PET-MAD choosing the steps, 10 runs (67 to 70 atoms): 121 to 328 s each on 16 vCPUs (AMD EPYC, Intel Xeon).", "r²SCAN+rVV10 single point, with a search for lower electronic states, 13 runs (67 to 70 atoms): 380 to 1,482 s each on 16 vCPUs (AMD EPYC, Intel Xeon, Intel Xeon 6975P-C).", "r²SCAN+rVV10 relaxations of a molecule in the DFT code, from several shapes and spins (3 atoms): 3,654 s on 8 vCPUs (Intel Xeon).", "starts for a second search with the learned potential PET-MAD and D3(BJ), 2 runs (70 atoms): 201 to 208 s each on 8 vCPUs (AMD EPYC).", "searches for saddles and their ends with a learned potential, and not DFT, 7 runs (70 atoms): 34 to 133 s each on one shared H100.", "single points on a second search's paths with the learned potential PET-MAD and D3(BJ), 2 runs (70 atoms): 39 to 40 s each on 4 vCPUs (AMD EPYC).", "search for the step's paths with the learned potential PET-MAD and D3(BJ), 2 runs (70 atoms): 642 to 1,312 s each on 16 vCPUs (Intel Xeon).", "r²SCAN+rVV10 search for saddles and their ends in the DFT code, with the learned potential PET-MAD choosing the steps (70 atoms): 2,103 s on 16 vCPUs (AMD EPYC).", "relaxations with the learned potential PET-MAD and D3(BJ) (67 atoms): 342 s on 8 vCPUs (AMD EPYC).", "r²SCAN+rVV10 relaxation of a molecule in the DFT code, with the learned potential PET-MAD choosing the steps, 2 runs (3 atoms): 120 to 151 s each on 8 vCPUs (Intel Xeon).", "r²SCAN+rVV10 single point of a molecule in the DFT code, with a search for lower electronic states, 2 runs (3 atoms): 89 to 110 s each on 8 vCPUs (Intel Xeon).", "rev-vdW-DF2 single point of a molecule in the DFT code, with a search for lower electronic states (3 atoms): 57 s on 8 vCPUs (Intel Xeon).", "RPBE single point of a molecule in the DFT code, with a search for lower electronic states (3 atoms): 34 s on 8 vCPUs (Intel Xeon).", "rev-vdW-DF2 single point, with a search for lower electronic states, 2 runs (70 atoms): 269 to 458 s each on 16 vCPUs (AMD EPYC, Intel Xeon).", "RPBE single point, with a search for lower electronic states, 2 runs (70 atoms): 323 to 901 s each on 16 vCPUs (Intel Xeon).", "rev-vdW-DF2 single points on 3 structures in the DFT code, with a search for lower electronic states (70 atoms): 1,355 s on 16 vCPUs (Intel Xeon).", "RPBE single points on 3 structures in the DFT code, with a search for lower electronic states (70 atoms): 1,839 s on 16 vCPUs (Intel Xeon).", "r²SCAN+rVV10 force constants by finite differences in the DFT code, 4 runs (67 to 70 atoms): 1,360 to 2,631 s each on 16 vCPUs (AMD EPYC, Intel Xeon).", "r²SCAN+rVV10 force constants by finite differences in the DFT code (3 atoms): 289 s on 8 vCPUs (Intel Xeon).", "search for paths from an adatom's other sides with the learned potential PET-MAD and D3(BJ) (70 atoms): 1,250 s on 16 vCPUs (AMD EPYC).", "relaxations with a learned potential, and not DFT (70 atoms): 1 s on one shared H100.", "r²SCAN+rVV10 rough relaxation of a proposed saddle across its mode in the DFT code, with the learned potential PET-MAD choosing the steps, 2 runs (70 atoms): 156 to 208 s each on 16 vCPUs (Intel Xeon 6975P-C).", "r²SCAN+rVV10 rough relaxation of a proposed minimum in the DFT code, with the learned potential PET-MAD choosing the steps (70 atoms): 172 s on 16 vCPUs (AMD EPYC 9755)."]}